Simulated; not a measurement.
{"formula": "La2CoO4", "space_group": "I4/mmm", "property": "Raman spectrum", "method": {"name": "harmonic modes at Γ, from force constants by displacements in r²SCAN+U", "program": "The DFT code, with our own scripts for the modes and their symmetries", "known_error": "In our tests on 11 magnets with a gap, ten of them with a U, half of 62 measured Raman lines were met within 1.2%, and nine in ten within 3.8%."}, "notes": ["Only a few kinds of bond are examined in naming a mode's motion, so it may also stretch others.", "The magnetic order has less symmetry than the atoms, and the modes are averaged over its domains, so any splitting that it causes is left out.", "Scattering by magnons is left out.", "Wavevectors q are in the reciprocal axes of the conventional cell.", "The remaining notes are on the crystal's structure and ground state.", "A real form can lie above another if it is made at high pressure or temperature. DFT can also misrank two forms, as r²SCAN puts rutile above anatase, and hcp Co above bcc.", "In our tests on oxides, the gap in r²SCAN with a U missed measured ones by 0.5 eV on average, and was about as often too wide as too narrow.", "r²SCAN+U can choose the wrong magnetic order, or give one to a crystal that really has none."], "caution": "Some of these results are doubtful; see the notes after them.", "structure": {"cell": {"a": 3.885, "c": 12.712}, "sites": [["La", "4e", 0, 0, 0.3623], ["Co", "2a", 0, 0, 0], ["O", "4c", 0, 0.5, 0], ["O", "4e", 0, 0, 0.1811]], "relaxed_in": "r²SCAN+U (U = 2.3 eV on Co)", "starting_structure": "a calculated one from the Materials Project"}, "values": {"lines_allowed_by_symmetry": 4, "strongest_line_cm-1": null, "strongest_line_percent_of_area": null, "strongest_line_efficiency_1e-9_per_cm_per_sr": null, "total_efficiency_1e-9_per_cm_per_sr": null, "lines": [{"frequency_cm-1": 43, "symmetry": "Eg", "kinetic_energy_and_motion": "La 90%"}, {"frequency_cm-1": 217, "symmetry": "Eg", "kinetic_energy_and_motion": "O 90%"}, {"frequency_cm-1": 234, "symmetry": "A1g", "kinetic_energy_and_motion": "La 100%"}, {"frequency_cm-1": 431, "symmetry": "A1g", "kinetic_energy_and_motion": "O 100%; stretches Co–O"}], "optical_modes_by_where_symmetry_allows_them": {"Raman": "2A1g + 2Eg", "infrared": "3A2u + 4Eu", "neither Raman nor infrared": "B2u"}}, "ground_state": {"method": "r²SCAN+U", "program": "dft", "energy_above_hull_meV_per_atom": 26, "magnetic_order": "antiferromagnetic"}, "notes_on_the_results": {"notes": ["The lines' areas aren't calculated. The DFT code gives a magnet's only in a GGA, and in PBEsol without a U this one has no gap, or almost none.", "Its harmonic spectrum, by frozen waves, has a mode of 123i cm⁻¹ at q = (1/2, 1/2, 0), so the crystal may distort at 0 K, and all of this is for the undistorted structure.", "The remaining notes are on the crystal's structure and ground state.", "Another structure of this formula, one from the Materials Project in space group Cmce, lies 13 meV per atom below the crystal."]}, "run_times": {"this_property": ["r²SCAN+U finite-difference Γ-point phonons with their ground state (14 atoms, 96 k-points, spin-polarised): 4.2 min on 16 vCPUs (Intel Xeon).", "PBEsol single point (14 atoms, 75 k-points, spin-polarised): 15 s on 4 vCPUs (Intel Xeon).", "Together these used 68 vCPU-minutes."]}}